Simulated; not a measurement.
{"series": "Capture at the levels of v_O in litharge-type SnO", "what_changes": "the charge", "about": "These values are gathered from the members' own records, and the series may have further members that aren't given here. A pair of members is compared in the methods that have both. The methods disagree on it if two put it in opposite orders, each by more than any stated margin, and it's otherwise too close to tell if one is within that margin. Signs are counted likewise. A percentage is null where the mean size is within the margin. Agreement between methods doesn't show that they're right.", "quantities": [{"quantity": "the level above the valence band, in eV", "methods_and_checks": ["DFT, in supercells of 120 to 224 sites, with the screened hybrid HSE06, r²SCAN with 1/ε∞ of exact exchange (DD-r²SCAN), the middle-range hybrid HISS and plain r²SCAN. Each has its own band edges and its own curves, along the line between the two charges' minima. A small v is a vacancy. HSE06's levels passed their lab check, missing 55 measured ones, mostly in Si, Ge and GaN, by 0.13 eV on average (10% of the gap), while HISS's and r²SCAN's failed it. HSE06's differences within a host missed by 0.14 eV, nearly their own mean size, its only three in oxides were about 0.4 eV too shallow, and no gate oxide or silicon nitride was checked."], "members": [{"member": "(+2/+1)", "note": "+1 is never the stable charge. Its own record has further notes.", "HSE06": 0.36, "DD-r²SCAN": 0.44, "HISS": 0.47}, {"member": "(+1/0)", "note": "+1 is never the stable charge.", "HSE06": 0.21, "DD-r²SCAN": 0.35, "HISS": 0.29, "r²SCAN": 0.01}]}, {"quantity": "the mean of the two charges' relaxation energies, in eV", "methods_and_checks": ["DFT, in supercells of 120 to 224 sites, with the screened hybrid HSE06, r²SCAN with 1/ε∞ of exact exchange (DD-r²SCAN), the middle-range hybrid HISS and plain r²SCAN. Each has its own band edges and its own curves, along the line between the two charges' minima. A small v is a vacancy. These missed their lab check: 20 in HSE06, mostly in GaN, were too large by 0.17 eV on average (53% of their mean), as an offset and not a factor, though changes within a host were good to 28%."], "members": [{"member": "(+2/+1)", "note": "+1 is never the stable charge. Its own record has further notes. HSE06's, DD-r²SCAN's, HISS's and r²SCAN's rest on an extended curve.", "HSE06": 0.63, "DD-r²SCAN": 0.67, "HISS": 0.72, "r²SCAN": 0.55}, {"member": "(+1/0)", "note": "+1 is never the stable charge. HSE06's and r²SCAN's rest on an extended curve.", "HSE06": 0.47, "DD-r²SCAN": 0.47, "HISS": 0.49, "r²SCAN": 0.43}], "agreement": {"margin": 0.03, "all methods": {"on_each_member's_sign": {"disagree": 0}, "on_each_pair's_order": {"disagree": 0}}, "DD-r²SCAN against HSE06": {"on_each_member's_sign": {"disagree": 0}, "on_each_pair's_order": {"disagree": 0}, "mean_difference": 0.02, "mean_absolute_difference_as_percent_of_the_mean_size": 3.6, "mean_absolute_difference_in_changes_between_members_as_percent_of_their_mean_size": 25.0}, "HISS against HSE06": {"on_each_member's_sign": {"disagree": 0}, "on_each_pair's_order": {"disagree": 0}, "mean_difference": 0.055, "mean_absolute_difference_as_percent_of_the_mean_size": 10.0, "mean_absolute_difference_in_changes_between_members_as_percent_of_their_mean_size": 43.7}, "r²SCAN against HSE06": {"on_each_member's_sign": {"disagree": 0}, "on_each_pair's_order": {"disagree": 0}, "mean_difference": -0.06, "mean_absolute_difference_as_percent_of_the_mean_size": 10.9, "mean_absolute_difference_in_changes_between_members_as_percent_of_their_mean_size": 25.0}}}, {"quantity": "the classical barrier to capturing an electron, in eV, where the level is in the gap and the curves give one under 2.5", "methods_and_checks": ["DFT, in supercells of 120 to 224 sites, with the screened hybrid HSE06, r²SCAN with 1/ε∞ of exact exchange (DD-r²SCAN), the middle-range hybrid HISS and plain r²SCAN. Each has its own band edges and its own curves, along the line between the two charges' minima. A small v is a vacancy. These missed their lab check: half of 16 in HSE06 were 0.12 to 2.3 eV where the measured activation energy is under 0.09, so a high one doesn't show that the real capture is slow."], "members": [{"member": "(+2/+1)", "note": "+1 is never the stable charge. Its own record has further notes. HSE06's, DD-r²SCAN's and HISS's rest on an extended curve.", "HSE06": 0.05, "DD-r²SCAN": 0.0, "HISS": 0.03, "r²SCAN": 0.05}, {"member": "(+1/0)", "note": "+1 is never the stable charge. DD-r²SCAN's and HISS's rest on an extended curve.", "HSE06": 0.0, "DD-r²SCAN": 0.03, "HISS": 0.01, "r²SCAN": 0.0}], "agreement": {"margin": 0.03, "all methods": {"on_each_member's_sign": {"agree": 0, "disagree": 0}, "on_each_pair's_order": {"agree": 0, "disagree": 0}}, "DD-r²SCAN against HSE06": {"on_each_member's_sign": {"agree": 0, "disagree": 0}, "on_each_pair's_order": {"agree": 0, "disagree": 0}, "mean_difference": -0.01, "mean_absolute_difference_as_percent_of_the_mean_size": null, "mean_absolute_difference_in_changes_between_members_as_percent_of_their_mean_size": 160.0}, "HISS against HSE06": {"on_each_member's_sign": {"agree": 0, "disagree": 0}, "on_each_pair's_order": {"agree": 0, "disagree": 0}, "mean_difference": -0.005, "mean_absolute_difference_as_percent_of_the_mean_size": null, "mean_absolute_difference_in_changes_between_members_as_percent_of_their_mean_size": 60.0}, "r²SCAN against HSE06": {"on_each_member's_sign": {"disagree": 0}, "on_each_pair's_order": {"disagree": 0}, "mean_difference": 0.0, "mean_absolute_difference_as_percent_of_the_mean_size": null, "mean_absolute_difference_in_changes_between_members_as_percent_of_their_mean_size": 0.0}}}, {"quantity": "the classical barrier to capturing a hole, in eV, where the level is in the gap and the curves give one under 2.5", "methods_and_checks": ["DFT, in supercells of 120 to 224 sites, with the screened hybrid HSE06, r²SCAN with 1/ε∞ of exact exchange (DD-r²SCAN), the middle-range hybrid HISS and plain r²SCAN. Each has its own band edges and its own curves, along the line between the two charges' minima. A small v is a vacancy. These missed their lab check: half of 16 in HSE06 were 0.12 to 2.3 eV where the measured activation energy is under 0.09, so a high one doesn't show that the real capture is slow."], "members": [{"member": "(+2/+1)", "note": "+1 is never the stable charge. Its own record has further notes.", "HSE06": 0.04, "DD-r²SCAN": 0.02, "HISS": 0.03}, {"member": "(+1/0)", "note": "+1 is never the stable charge. r²SCAN's rests on an extended curve.", "HSE06": 0.04, "DD-r²SCAN": 0.01, "HISS": 0.02}]}]}